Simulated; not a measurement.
{"formula": "K3Pd2H4", "space_group": "Cmcm", "property": "Bader charges", "method": {"name": "r²SCAN, with Bader's analysis of the density", "program": "our DFT code", "known_error": "In our tests on over 100 crystals, our DFT code's and VASP's mean charges of an element differed by 0.01 e in the median, and by about 0.3 e at most, in perchlorates, where our DFT code's match a calculation with all the electrons."}, "notes": ["A Bader charge is not an oxidation state: in a salt it's usually smaller, and in an alloy it also counts how the atoms share the space.", "Our own script averages the atoms' charges, and gives any maximum of the density on a bond between two like atoms of a non-metal or metalloid to those atoms.", "Electrons between the atoms, as in an electride, count as an atom's unless the density has a maximum there."], "structure": {"cell": {"a": 6.081, "b": 9.57, "c": 11.116}, "sites": [["K", "4c", 0, 0.3033, 0.25], ["K", "8f", 0, 0.3323, 0.5829], ["Pd", "4a", 0, 0, 0], ["Pd", "4c", 0, 0.9714, 0.25], ["H", "16h", 0.1838, 0.0315, 0.623]], "relaxed_in": "r²SCAN", "starting_structure": "a calculated one from the Open Quantum Materials Database"}, "values": {"mean_charges_e": {"K": 0.72, "Pd": -0.35, "H": -0.36}, "mean_basin_volumes_Å3": {"K": 23.6, "Pd": 27.8, "H": 8.8}}, "ground_state": {"method": "r²SCAN", "program": "our DFT code", "energy_above_hull_meV_per_atom": 45, "magnetic_order": "none"}, "run_times": {"this_property": ["Our DFT code, r²SCAN single point with Bader charges (18 atoms, 288 k-points): 16 s on 16 vCPUs (Intel Xeon)."]}}